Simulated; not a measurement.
{"formula": "Ba3Zn5In2O11", "space_group": "F-43m", "property": "band gap under pressure", "method": {"name": "r²SCAN, from cells of slightly less and more volume with the shape and atoms relaxed, at 0 K", "program": "dft", "known_error": "In our tests of r²SCAN on nine mostly stiff crystals without moments, the gap's dE/d ln V was on average 1.0 eV from the measured one and its dE/dP 7 meV per GPa, though a soft crystal's error per GPa can be many times that."}, "notes": ["The remaining notes are on the crystal's structure and ground state.", "The gap of an oxide of Zn, Cd, In or tetravalent Sn in r²SCAN is often half the real one."], "values": {"gap_slope_with_pressure_meV_per_GPa": 25.8, "gap_slope_with_log_volume_eV": -2.91, "least_direct_gap_slope_with_log_volume_eV": -2.91, "hydrostatic_bulk_modulus_GPa": 113}, "structure": {"cell": {"a": 13.357}, "sites": [["Ba", "24f", 0.2061, 0, 0], ["Zn", "16e", 0.4169, 0.4169, 0.4169], ["Zn", "24g", 0.0818, 0.25, 0.25], ["In", "16e", 0.6651, 0.6651, 0.6651], ["O", "4a", 0, 0, 0], ["O", "4b", 0.5, 0.5, 0.5], ["O", "16e", 0.1584, 0.1584, 0.1584], ["O", "16e", 0.8315, 0.8315, 0.8315], ["O", "48h", 0.1656, 0.1656, 0.5024]], "relaxed_in": "r²SCAN", "starting_structure": "a measured one from the Crystallography Open Database"}, "ground_state": {"method": "r²SCAN", "program": "dft", "energy_above_hull_meV_per_atom": 0, "band_gap_eV": 2.29, "magnetic_order": "none"}, "notes_on_the_results": {"notes": ["With 2% less and more volume (steps of 0.02 in ln V), and the shape and atoms relaxed, the pressure changes by +2.35 and −2.16 GPa, which is a bulk modulus of 113 GPa.", "The r²SCAN gap changes by +56 meV when squeezed and by −61 meV when stretched, so dE/d ln V is −2.91 eV and dE/dP is 25.8 meV per GPa.", "The gap stays direct, so the least direct gap has nearly the same slope."]}, "run_times": {"this_property": ["r²SCAN relaxation in a fixed cell, 3 runs (42 atoms, 4×4×4 k-mesh): from 16 s (2 steps) to 37 s (4 steps) on 16 vCPUs (AMD EPYC), summing to 90 s.", "r²SCAN single point with band energies, 3 runs (42 atoms, 16 k-points, bands at 16 k-points): 14 to 20 s each on 16 vCPUs (AMD EPYC), summing to 49 s.", "Together these used 37 vCPU-minutes."]}}